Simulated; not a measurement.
{"title": "On fluorinated wurtzite ZnO(10-10), with 11.9 F per nm², SiHCl₃ hands one Cl to one Zn atom, and leaves with one of the surface's halogen atoms", "sort": "barrier of a ligand exchange", "process": "A model of a step in thermal atomic layer etching. Materials and reagents are varied systematically, so this pair needn't be a known or workable etch.", "equation": "F* + SiHCl₃ → Cl* + SiHFCl₂", "notation": "A star marks what is bound to the surface. Each gas is the one written molecule, though some would condense or form dimers, as those of Al and Ga do strongly.", "surface": "fluorinated wurtzite ZnO(10-10), with 11.9 F per nm². The reacting atom is one of the top Zn atoms, chosen for its bonds to F. It starts with 4 F and 1 O as neighbours, of which no F is terminal. Only paths that hand the ligand to that atom were searched.", "series": [{"series": "On fluorides and fluorinated surfaces, SiHCl₃ hands one Cl to a metal atom, and leaves with one of the surface's halogen atoms", "what_changes": "the surface", "here": "fluorinated wurtzite ZnO(10-10), with 11.9 F per nm²"}, {"series": "On fluorinated wurtzite ZnO(10-10), with 11.9 F per nm², a reagent hands one Cl to one Zn atom, and leaves with one of the surface's halogen atoms", "what_changes": "the reagent", "here": "SiHCl₃"}, {"series": "On fluorinated wurtzite ZnO(10-10), with 11.9 F per nm², a compound of Si hands one Cl to one Zn atom, and leaves with one of the surface's halogen atoms", "what_changes": "the ligands that stay", "here": "SiHCl₃"}], "method": {"slab": "The slab was cut from the bulk crystal, with 4 bilayers, of which the lowest 2 are held. Some of the top layer's O were each exchanged for two F, at places that were sought with the learned potential PET-MAD and ranked in r²SCAN+rVV10. That layer is an oxyfluoride, with about a quarter of the F below the surface. Its back has the same ending, which is held too. For this record DFT relaxed all but the 72 held atoms of the slab's 144 (Zn₆₄O₄₈F₃₂), in a periodic cell of 12.23 by 12.23 Å at 116° (1.34 nm²) that is 30 Å high.", "dft": "Plane-wave PAW DFT, with a cutoff of 570 eV (around which the plane waves fade out), the Γ point alone, Gaussian smearing of 0.02 eV and a dipole correction. Each gas is one molecule in a box, at the same cutoff. Structures were converged on r²SCAN+rVV10's own forces, to 0.03 eV/Å unless a doubt says otherwise, by our optimiser, in which a learned potential only chooses the next point. Each energy is then a single point with a search for lower electronic states, magnetic ones included. The values in HSE06-D3(BJ), rev-vdW-DF2, RPBE and ωB97M-V are such single points on r²SCAN+rVV10's structures, and not those methods' own minima or saddles. RPBE has no dispersion term, so can put a state that dispersion binds, as it does a large adsorbed molecule, far too high.", "search": "Paths were searched with the potential PET-MAD (PET-MAD-S 1.6, learned from r²SCAN without spin), with D3(BJ) added. From 48 choices of reacting atoms it relaxed 214 poses with the bonds half made, tried to climb from 35 of them to saddles, and drove the bonds from 20 other starts, and found 27 paths, repeats included. The choices were of these sorts: Si goes to a bridging F of the same Zn atom; Si goes to a bridging F that isn't bonded to that Zn atom. 7 of the lowest paths were then tried in DFT. The record gives one that runs downhill from the gas if there is one, and otherwise the lowest, preferring those without side reactions. Each saddle has a negative curvature in DFT, and was followed down on both sides. A lower path, or another reaction altogether, may exist. Where a path's products lie above its saddle, it was ranked mostly by their energy in the potential. The chosen path began with the reagent's centre already on the anion, so DFT also sought the way there, by drawing that bond apart. The potential also searched for deeper bound states, from about 30 starts in which the ligand had already passed.", "zero_point_terms": "They are harmonic, from the vibrations of 14 atoms at and around the reacting bonds, with all the others held.", "warnings": "The optimiser's points go through the program's interface for dynamics, which can warn of a trajectory's energy whenever the search jumps to an unrelated structure. A real change of electronic state at a given structure shows against its single point, and is then listed as a doubt."}, "known_errors": ["This sort missed our check against the temperatures at which chlorosilanes begin to exchange Cl for F on fluoride powders, which tests only an order. Over 14 cases, the path's highest point over the free reagent in r²SCAN+rVV10 put 16 of 22 like pairs (73%) in the measured order, where the mark was 75% and chance gives 50%. No other reagent or sort of surface was tested. Si(CH₃)₄, which doesn't react, lay above SiCl₄ on 5 of the 5 fluorides that have both values, where the mark was 5 of 6. No single step's measured barrier was found.", "A search with twice the effort and another seed led DFT to a highest saddle or a product over 0.1 eV lower in 8 of 28 repeated cases (by up to 1.19 eV), and to another sort of outcome in 3. On bare oxides alone, it found a lower one in 4 of 7. A finer k-mesh changed 14 cases' energies by 0.003 eV on average (0.4% of their mean size), and by at most 0.01.", "Molecules and crystals passed our check of the changes between like cases, against measured or tabulated enthalpies, which include the vibrations that these energies lack. r²SCAN+rVV10's mean errors, with their shares of the enthalpies' mean size, were 0.17 eV (5%) for 19 sublimations of halides, 0.10 eV (9%) for 13 gaseous dimers and adducts, 0.31 eV (33%) for 9 gas reactions that each exchange two to four F for Cl (half of it from InF₃ alone) and 0.33 eV (35%) for 4 reactions that form gaseous acetylacetonates. In the first two groups its values mostly lie above the enthalpies. On r²SCAN+rVV10's structures the four shares were 4, 8, 50 and 52% in HSE06-D3(BJ); 11, 10, 39 and 46% in rev-vdW-DF2; 43, 42, 41 and 53% in RPBE; 4, 5, 35 and 24% in ωB97M-V.", "Energies are electronic ones, extrapolated to no smearing, with no zero-point, thermal or entropy terms and no spin–orbit coupling. They hold for this slab and coverage, and the slab's size wasn't varied for this case."], "doubts": ["Some of these results are doubtful; see the notes after them."], "reacting_bonds": {"site_and_mechanism": "Si goes to a bridging F that isn't bonded to that Zn atom", "bonds_to_form": ["Cl148–Zn131", "Si145–F138"], "bonds_to_break": ["Si145–Cl148"]}, "outcome": "One saddle was found on the path. Off this path, a larger rise is the leaving molecule's desorption (with any later settling of the surface), after the exchange, from the most strongly bound state that a separate search found.", "values": [{"quantity": "barrier, for a later part of the step", "definition": "The energy of the saddle less that of the adsorbed complex. The path itself starts 0.13 eV above the latter, and no barrier between those two was calculated.", "eV": {"r²SCAN+rVV10": 0.35, "HSE06-D3(BJ)": 0.57, "rev-vdW-DF2": 0.68, "RPBE": 1.53, "ωB97M-V": 0.43}, "agreement": "The slab's 4 methods with dispersion span 0.33 eV, or 94% of r²SCAN+rVV10's value.", "zero_point_term_to_add_eV": {"r²SCAN+rVV10": 0.04}}, {"quantity": "saddle's energy from the gas, for a later part of the step", "definition": "The energy of the saddle less that of the reactants apart. It's negative where the saddle lies below the gas's level.", "eV": {"r²SCAN+rVV10": -0.2, "HSE06-D3(BJ)": 0.02, "rev-vdW-DF2": 0.3, "RPBE": 1.91, "ωB97M-V": -0.11}, "agreement": "The slab's 4 methods with dispersion disagree on the sign, and span 0.50 eV, at least twice the size of r²SCAN+rVV10's value. RPBE, without dispersion, has the opposite sign to r²SCAN+rVV10.", "zero_point_term_to_add_eV": {"r²SCAN+rVV10": 0.05}}, {"quantity": "reverse barrier, for a part of the step", "definition": "The energy of the saddle less that of the path's end.", "eV": {"r²SCAN+rVV10": 0.17, "HSE06-D3(BJ)": 0.14, "rev-vdW-DF2": 0.09, "RPBE": 0.02, "ωB97M-V": 0.2}, "agreement": "The slab's 4 methods with dispersion span 0.11 eV, or 65% of r²SCAN+rVV10's value.", "zero_point_term_to_add_eV": {"r²SCAN+rVV10": -0.01}}, {"quantity": "largest rise, for a later part of the step", "definition": "Each method's own largest rise from one state to a later one, between the reactants and the products, among the path's states that it calculated. In r²SCAN+rVV10 it's from the adsorbed complex to the saddle.", "eV": {"r²SCAN+rVV10": 0.35, "HSE06-D3(BJ)": 0.57, "rev-vdW-DF2": 0.68, "RPBE": 1.91, "ωB97M-V": 0.43}, "agreement": "The slab's 4 methods with dispersion span 0.33 eV, or 94% of r²SCAN+rVV10's value.", "zero_point_term_to_add_eV": {"r²SCAN+rVV10": 0.04}}, {"quantity": "adsorption energy", "definition": "The energy of the adsorbed complex less that of the reactants apart. It's negative where the gas binds, before it reacts. Only places near the reacting sites were searched.", "eV": {"r²SCAN+rVV10": -0.54, "HSE06-D3(BJ)": -0.55, "rev-vdW-DF2": -0.39, "RPBE": 0.38, "ωB97M-V": -0.54}, "agreement": "The slab's 4 methods with dispersion agree on the sign, and span 0.16 eV, or 30% of r²SCAN+rVV10's value. RPBE, without dispersion, has the opposite sign to r²SCAN+rVV10.", "zero_point_term_to_add_eV": {"r²SCAN+rVV10": 0.02}}, {"quantity": "reaction energy", "definition": "The energy of the products apart less that of the reactants apart. It's negative where the step releases energy. The surface after was relaxed from this path's end, and may not be in its lowest form.", "eV": {"r²SCAN+rVV10": -1.09, "HSE06-D3(BJ)": -1.11, "rev-vdW-DF2": -1.01, "RPBE": -0.8, "ωB97M-V": -1.07}, "agreement": "The slab's 4 methods with dispersion agree on the sign, and span 0.10 eV, or 9% of r²SCAN+rVV10's value. RPBE, without dispersion, has the same sign as r²SCAN+rVV10.", "zero_point_term_to_add_eV": {"r²SCAN+rVV10": 0.02}}, {"quantity": "reaction energy before anything leaves", "definition": "The energy of the path's end less that of the reactants apart.", "eV": {"r²SCAN+rVV10": -0.37, "HSE06-D3(BJ)": -0.12, "rev-vdW-DF2": 0.21, "RPBE": 1.89, "ωB97M-V": -0.31}, "agreement": "The slab's 4 methods with dispersion disagree on the sign, and span 0.58 eV, or 157% of r²SCAN+rVV10's value. RPBE, without dispersion, has the opposite sign to r²SCAN+rVV10.", "zero_point_term_to_add_eV": {"r²SCAN+rVV10": 0.06}}, {"quantity": "desorption energy of what leaves", "definition": "The energy of the products apart less that of the path's end. It includes the surface's relaxation afterwards, and no barrier to it was searched for.", "eV": {"r²SCAN+rVV10": -0.73, "HSE06-D3(BJ)": -0.99, "rev-vdW-DF2": -1.22, "RPBE": -2.69, "ωB97M-V": -0.76}, "agreement": "The slab's 4 methods with dispersion agree on the sign, and span 0.49 eV, or 67% of r²SCAN+rVV10's value. RPBE, without dispersion, has the same sign as r²SCAN+rVV10.", "zero_point_term_to_add_eV": {"r²SCAN+rVV10": -0.04}}, {"quantity": "energy of the deepest bound state that a separate search found", "definition": "From the reactants apart. The potential proposed it, and DFT relaxed it. The way into it wasn't calculated. In it the exchange is done, and the molecule that is to leave is still adsorbed. It has the bonds Zn131–Cl147 2.27, Zn136–Cl147 2.29, F139–Si145 1.61, Si145–H146 1.46, Si145–Cl148 2.02 and Si145–Cl149 2.03 Å.", "eV": {"r²SCAN+rVV10": -1.67, "HSE06-D3(BJ)": -1.65, "rev-vdW-DF2": -1.38, "RPBE": -0.39, "ωB97M-V": -1.62}, "agreement": "The slab's 4 methods with dispersion agree on the sign, and span 0.29 eV, or 17% of r²SCAN+rVV10's value. RPBE, without dispersion, has the same sign as r²SCAN+rVV10."}, {"quantity": "rise from that state", "definition": "The energy of the leaving gas and the surface after the step, less that state's. It is the leaving molecule's desorption (with any later settling of the surface), after the exchange, from the most strongly bound state that a separate search found. It matters only if the molecule reaches that state. The other values count from the path's own states.", "eV": {"r²SCAN+rVV10": 0.58, "HSE06-D3(BJ)": 0.54, "rev-vdW-DF2": 0.37, "RPBE": -0.41, "ωB97M-V": 0.55}, "agreement": "The slab's 4 methods with dispersion span 0.21 eV, or 36% of r²SCAN+rVV10's value. RPBE, without dispersion, has the opposite sign to r²SCAN+rVV10."}], "notes": ["Once the gas had left, the ligand moved to another atom, from Zn131 to Zn130 and Zn133.", "No rate is given, since the barrier or the vibrations that were calculated don't support one."], "states": {"about": "All of these are r²SCAN+rVV10's, unless a key names another method. An atom's number is its place in the cell, and a bonded neighbour is any atom within about 1.3 times the sum of the covalent radii, which at a saddle can be a mere contact. Energies count from the surface before the step, with any arriving gas far away. An imaginary wavenumber is from DFT's curvature along a direction that the optimiser's model gave, so its size is a lower limit. Stiff vibrations are the harmonic ones above 1300 cm⁻¹, of the atoms around the reacting bonds alone. A slab's gap and edges are those of the whole thin slab at its k-points, surface states and underside included, so they aren't the material's own. Where a molecule has no bound empty level, its LUMO is a state of its box. The dipole is the whole cell's, and is positive where its positive end is on top.", "in_order": [{"state": "the surface before the step", "is": "a minimum", "bonded_neighbours_Å": {"Zn131": "F139 1.92, F144 1.94, F122 2.08, F107 2.23, O117 2.01", "F138": "Zn130 1.92, Zn133 1.95"}, "bader_charges_e": {"Zn131": 1.46, "F138": -0.74}, "gap_eV": {"r²SCAN+rVV10": 1.79, "HSE06-D3(BJ)": 3.08}, "band_edges_from_the_vacuum_eV": {"r²SCAN+rVV10": {"highest_filled": -7.93, "lowest_empty": -6.14}, "HSE06-D3(BJ)": {"highest_filled": -8.88, "lowest_empty": -5.8}}, "dipole_e_Å": -0.04}, {"state": "the arriving gas", "is": "a molecule of SiHCl₃", "lengths_Å": {"Si145–Cl148": 2.03}, "stiff_vibrations_per_cm": [2304], "bonded_neighbours_Å": {"Si145": "H146 1.47, Cl149 2.03, Cl147 2.03, Cl148 2.03", "Cl148": "Si145 2.03"}, "bader_charges_e": {"Si145": 2.97, "Cl148": -0.77}, "homo_lumo_gap_eV": {"r²SCAN+rVV10": 7.45, "HSE06-D3(BJ)": 8.21}}, {"state": "the adsorbed complex", "is": "a minimum off the path, the lowest that was found with the gas whole, which may lie at another site", "energy_eV": -0.54, "lengths_Å": {"Si145–Cl148": 2.03, "Cl149–Zn132": 3.34, "Cl148–Zn133": 3.45}, "stiff_vibrations_per_cm": [2322], "bonded_neighbours_Å": {"Zn132": "F140 1.92, F142 1.94, F121 2.10, F108 2.25, O119 2.02", "Zn133": "O125 1.90, O117 2.09, F144 1.95, F138 1.95", "Si145": "H146 1.46, Cl147 2.03, Cl148 2.03, Cl149 2.05", "Cl148": "Si145 2.03", "Cl149": "Si145 2.05"}, "bader_charges_e": {"Zn132": 1.46, "Zn133": 1.41, "Si145": 2.96, "Cl148": -0.76, "Cl149": -0.76, "sum over the atoms from the gas": 0.04}, "gap_eV": {"r²SCAN+rVV10": 1.77, "HSE06-D3(BJ)": 3.03}, "dipole_e_Å": 0.16}, {"state": "the path's start", "is": "a minimum", "energy_eV": -0.42, "lengths_Å": {"Cl148–Zn131": 3.95, "Si145–F138": 1.75, "Si145–Cl148": 2.29}, "other_bonds_since_the_reactants": "Zn110–F140, O126–Si145, O128–Zn134, Zn132–H146, Zn133–Cl148 and Zn134–Cl149 formed, and O126–Zn134 and Zn133–F138 parted"}, {"state": "the saddle", "is": "a saddle", "energy_eV": -0.2, "lengths_Å": {"Cl148–Zn131": 3.12, "Si145–F138": 1.77, "Si145–Cl148": 2.89}, "angles_deg": {"Si145–Cl148–Zn131": 138, "Cl148–Si145–F138": 92}, "imaginary_wavenumber_per_cm": 70, "stiff_vibrations_per_cm": [2159], "bonded_neighbours_Å": {"Zn131": "F139 1.91, F144 1.95, F122 2.07, F107 2.19, O117 2.00", "F138": "Si145 1.77, Zn130 2.06", "Si145": "H146 1.49, O126 1.68, F138 1.77, Cl147 2.06, Cl149 2.36", "Cl148": "Zn133 2.20"}, "bader_charges_e": {"Zn131": 1.44, "F138": -0.86, "Si145": 3.07, "Cl148": -0.6}, "gap_eV": {"r²SCAN+rVV10": 1.82, "HSE06-D3(BJ)": 2.98}, "dipole_e_Å": -0.06, "other_bonds_since_the_reactants": "Zn110–F140, O126–Si145, O128–Zn134, Zn133–Cl148 and Zn134–Cl149 formed, and O126–Zn134 and Zn133–F138 parted"}, {"state": "the path's end", "is": "a minimum", "energy_eV": -0.37, "lengths_Å": {"Cl148–Zn131": 2.42, "Si145–F138": 1.75, "Si145–Cl148": 3.59}, "stiff_vibrations_per_cm": [2250], "bonded_neighbours_Å": {"Zn131": "F139 1.92, F122 2.05, F144 2.09, F107 2.23, O117 2.09, Cl148 2.42", "F138": "Si145 1.75, Zn130 2.04", "Si145": "H146 1.47, O126 1.65, F138 1.75, Cl147 2.03, Cl149 2.43", "Cl148": "Zn133 2.28, Zn131 2.42"}, "bader_charges_e": {"Zn131": 1.42, "F138": -0.86, "Si145": 3.08, "Cl148": -0.58}, "gap_eV": {"r²SCAN+rVV10": 1.81, "HSE06-D3(BJ)": 3.08}, "dipole_e_Å": 0.12, "other_bonds_since_the_reactants": "Zn110–F140, Zn115–F144, O126–Si145, O128–Zn134, Zn133–Cl148 and Zn134–Cl149 formed, and O126–Zn134 and Zn133–F138 parted"}, {"state": "the surface after the step", "is": "a minimum", "lengths_Å": {"Cl148–Zn131": 4.94}, "bonded_neighbours_Å": {"Zn131": "F139 1.91, F144 1.93, F122 2.08, F107 2.21, O117 2.01", "Cl148": "Zn130 2.27, Zn133 2.29"}, "bader_charges_e": {"Zn131": 1.46, "Cl148": -0.56}, "gap_eV": {"r²SCAN+rVV10": 1.79, "HSE06-D3(BJ)": 3.06}, "band_edges_from_the_vacuum_eV": {"r²SCAN+rVV10": {"highest_filled": -7.93, "lowest_empty": -6.14}, "HSE06-D3(BJ)": {"highest_filled": -8.87, "lowest_empty": -5.81}}, "dipole_e_Å": -0.05, "other_bonds_since_the_reactants": "Zn130–Cl148 and Zn133–Cl148 formed"}, {"state": "the leaving gas", "is": "a molecule of SiHCl₂F", "lengths_Å": {"Si145–F138": 1.58}, "stiff_vibrations_per_cm": [2317], "bonded_neighbours_Å": {"F138": "Si145 1.58", "Si145": "H146 1.46, F138 1.58, Cl147 2.02, Cl149 2.02"}, "bader_charges_e": {"F138": -0.86, "Si145": 3.08}, "homo_lumo_gap_eV": {"r²SCAN+rVV10": 8.06, "HSE06-D3(BJ)": 8.73}}]}, "structures": {"about": "Positions in Å of the reacting groups and the atoms that hold them, with the vacuum along +z. The minima and saddles are r²SCAN+rVV10's. The slab is periodic in its plane, so two bonded atoms may be printed a cell apart.", "the path's start": "F107 -1.20 4.69 15.84; O117 0.44 7.02 16.35; F122 1.76 4.41 16.54; O126 -0.32 9.96 17.20; Zn130 3.44 11.21 17.34; Zn131 0.11 5.31 17.37; Zn132 -0.84 13.69 17.55; Zn133 1.79 7.51 17.84; Zn134 -3.71 11.27 18.08; F138 1.66 11.01 18.30; F139 -0.93 3.97 18.27; F144 1.34 5.83 18.74; Si145 0.01 10.66 18.74; H146 -0.52 12.03 18.27; Cl147 0.24 11.39 20.69; Cl148 0.70 8.60 19.48; Cl149 -2.27 10.05 19.30", "the saddle": "F107 -1.20 4.63 15.86; O117 0.48 6.97 16.30; F122 1.71 4.40 16.31; O126 -0.46 10.07 17.26; Zn130 3.41 11.23 17.34; Zn131 0.20 5.31 17.40; Zn132 -0.89 13.82 17.48; Zn133 1.82 7.43 17.91; Zn134 -3.77 11.27 18.05; F138 1.64 10.81 18.30; F139 -0.85 3.99 18.29; F144 1.78 5.54 18.51; Si145 -0.07 10.74 18.76; H146 -0.37 12.18 18.59; Cl147 0.48 10.63 20.75; Cl148 0.06 7.88 19.16; Cl149 -2.30 10.35 19.45", "the path's end": "F107 -1.23 4.67 15.90; O117 0.51 7.02 16.25; F122 1.49 4.41 16.19; O126 -0.25 9.94 17.33; Zn130 3.50 11.21 17.33; Zn131 0.20 5.35 17.47; Zn132 -0.93 13.89 17.44; Zn133 1.75 7.44 17.85; Zn134 -3.74 11.26 18.06; F138 1.73 11.02 18.33; F139 -0.74 3.91 18.33; F144 2.14 5.46 18.22; Si145 0.06 10.71 18.76; H146 -0.30 12.14 18.81; Cl147 0.63 9.91 20.54; Cl148 -0.15 7.14 19.07; Cl149 -2.24 10.31 19.41", "the deeper bound state": "F107 -1.07 4.75 15.85; O117 0.63 7.18 16.26; F122 1.75 4.58 16.67; Zn130 3.60 11.02 17.45; Zn131 0.22 5.66 17.48; Zn133 2.00 7.96 17.63; Zn136 -1.45 2.37 17.68; F138 2.48 9.71 18.29; F139 2.64 3.67 18.91; F144 1.10 6.74 18.83; Si145 2.47 3.02 20.37; H146 3.77 2.56 20.84; Cl147 -1.18 4.38 18.72; Cl148 1.72 4.48 21.53; Cl149 1.14 1.49 20.23"}, "notes_on_the_results": {"doubts": ["What leaves is still bonded at the path's end (Zn130–F138), yet its leaving costs little or nothing. The surface's rearrangement afterwards probably hides that cost, so the desorption energy and the largest rise may be far too low.", "The bond Si145–F138 is already made at the path's start, so the reagent is chemically bound there. No saddle was located for that bond's forming, and in like steps that saddle is often the higher one.", "At the path's start F140 has already moved 1.1 Å, and bonded to a new metal atom. That move's saddle wasn't sought, and may be the higher one.", "At the path's end what is to leave is still bonded to an overfull atom (O126–Si145). No sound way on from there was found, so a higher saddle may follow."]}, "run_times": ["search for a molecule's low forms with the learned potential OrbMol-v2, 2 runs (5 atoms): 15 to 16 s each on 8 vCPUs (AMD EPYC).", "search for the step's paths with the learned potential PET-MAD and D3(BJ) (149 atoms): 6,300 s on 16 vCPUs (AMD EPYC).", "r²SCAN+rVV10 relaxation, with the learned potential PET-MAD choosing the steps, 13 runs (144 to 149 atoms): 44 to 451 s each on 16 vCPUs (AMD EPYC, Intel Xeon).", "r²SCAN+rVV10 single point, with a search for lower electronic states, 16 runs (144 to 149 atoms): 71 to 213 s each on 16 vCPUs (AMD EPYC, AMD EPYC 9755, Intel Xeon).", "r²SCAN+rVV10 relaxation of a molecule in the DFT code, with the learned potential PET-MAD choosing the steps, 3 runs (5 atoms): 21 to 29 s each on 8 vCPUs (AMD EPYC, Intel Xeon).", "r²SCAN+rVV10 single point of a molecule in the DFT code, with a search for lower electronic states, 5 runs (5 atoms): 22 to 75 s each on 8 vCPUs (AMD EPYC, AMD EPYC 9755).", "r²SCAN+rVV10 search for saddles and their ends in the DFT code, with the learned potential PET-MAD choosing the steps, 3 runs (149 atoms): 1,891 to 3,155 s each on 16 vCPUs (Intel Xeon).", "rev-vdW-DF2 single point of a molecule in the DFT code, with a search for lower electronic states, 4 runs (5 atoms): 34 to 59 s each on 8 vCPUs (Intel Xeon).", "RPBE single point of a molecule in the DFT code, with a search for lower electronic states, 4 runs (5 atoms): 21 to 65 s each on 8 vCPUs (Intel Xeon).", "HSE06-D3(BJ) single point of a molecule in the DFT code, with a search for lower electronic states, 4 runs (5 atoms): 22 to 151 s each on 8 vCPUs (AMD EPYC 9755, Intel Xeon).", "ωB97M-V single point of a molecule in the DFT code, with a search for lower electronic states, 3 runs (5 atoms): 137 to 228 s each on 8 vCPUs (Intel Xeon).", "rev-vdW-DF2 single point, with a search for lower electronic states, 4 runs (144 to 149 atoms): 48 to 94 s each on 16 vCPUs (AMD EPYC, Intel Xeon).", "RPBE single point, with a search for lower electronic states, 4 runs (144 to 149 atoms): 33 to 77 s each on 16 vCPUs (AMD EPYC, Intel Xeon).", "HSE06-D3(BJ) single point, with a search for lower electronic states, 3 runs (144 to 149 atoms): 15 to 19 s each on one H100.", "ωB97M-V single point, with a search for lower electronic states, 2 runs (144 to 149 atoms): 29 to 38 s each on one H100.", "rev-vdW-DF2 single points on 4 structures in the DFT code, with a search for lower electronic states (149 atoms): 757 s on 16 vCPUs (Intel Xeon).", "RPBE single points on 4 structures in the DFT code, with a search for lower electronic states (149 atoms): 335 s on 16 vCPUs (AMD EPYC 9755).", "HSE06-D3(BJ) single points on 4 structures in the DFT code, with a search for lower electronic states (149 atoms): 67 s on one H100.", "ωB97M-V single points on 4 structures in the DFT code, with a search for lower electronic states (149 atoms): 141 s on one H100.", "r²SCAN+rVV10 force constants by finite differences in the DFT code, 5 runs (144 to 149 atoms): 1,249 to 2,642 s each on 16 vCPUs (AMD EPYC 9755, Intel Xeon).", "r²SCAN+rVV10 force constants by finite differences in the DFT code, 2 runs (5 atoms): 161 to 190 s each on 8 vCPUs (Intel Xeon).", "search for bound states with the learned potential PET-MAD and D3(BJ) (149 atoms): 341 s on 16 vCPUs (AMD EPYC).", "HSE06-D3(BJ) single point, with a search for lower electronic states (144 atoms): 15 s on one H200.", "ωB97M-V single point, with a search for lower electronic states, 2 runs (144 atoms): 29 to 31 s each on one H200.", "search for low forms with the learned potential PET-MAD and D3(BJ) (144 atoms): 975 s on 16 vCPUs (AMD EPYC).", "r²SCAN+rVV10 relaxation of a molecule in the DFT code, with the learned potential OrbMol-v2 choosing the steps, 2 runs (5 atoms): 25 to 83 s each on 16 vCPUs (AMD EPYC, Intel Xeon).", "a run of the DFT code that needed more memory (5 atoms): 119 s on 8 vCPUs (Intel Xeon).", "ωB97M-V single point of a molecule in the DFT code, with a search for lower electronic states (5 atoms): 19 s on one H100."]}